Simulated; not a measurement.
{"formula": "CuScO2", "space_group": "R-3m", "property": "point defect", "of": {"defect": "Co on Sc's site"}, "method": {"name": "r²SCAN supercell at one k-point, searched from several starting structures in PBEsol, corrected for its size, and set against HSE06's band edges", "program": "VASP 6.6.1, with our DFT code for the band edges and the permittivity, and pydefect 0.10.1 for the correction", "known_error": "Twenty-nine levels of Ti to Cu, nearly all in tetrahedral semiconductors, were 0.2 eV from measured ones on average, but both in gaps of over 3.5 eV were 0.8 too high; formation energies were 0.5 eV off for Schottky and Frenkel pairs, nearly all in halides, and a like calculation of neutral oxygen vacancies was 0.8 eV off."}, "notes": ["Charges from +2 to −2 were calculated, in a supercell of 60 atoms whose images lie 9.6 Å apart. There, at one mean-value k-point, away from Γ, VASP relaxed 22 defect structures with PBEsol, and then, with r²SCAN, the best at each charge that the defect held. A relaxation stops, often at its first step in the second functional, once it is predicted to gain under 4 meV more in the first or 8 meV in the second, and that gain is counted. One that runs out of steps may have up to 50 meV left. The size correction (after Kumagai and Oba) uses a static permittivity of 8.0 to 14.8 by axis.", "Where Co has a partly filled d or f shell, its levels are less sure, since r²SCAN misplaces such a shell.", "The remaining notes are on the crystal's structure and ground state.", "r²SCAN binds monovalent Cu in oxides too weakly against divalent Cu and the metal, by about 0.1 eV for each Cu atom in our test against measurement. So it makes Cu₂O unstable against CuO and Cu, though the real one is stable.", "r²SCAN puts Cu's and Ag's filled d levels too high, so such a compound's gap is typically 0.8 to 1.5 eV too narrow, and can close."], "structure": {"cell": {"a": 3.216, "c": 17.031}, "sites": [["Cu", "3a", 0, 0, 0], ["Sc", "3b", 0, 0, 0.5], ["O", "6c", 0, 0, 0.107]], "relaxed_in": "r²SCAN", "starting_structure": "a measured one from the Crystallography Open Database"}, "values": {"host_band_gap_eV": 3.6, "stable_charges": [0, -1, -2], "transition_levels": [{"charges": "0/-1", "above_valence_band_eV": 1.19, "below_conduction_band_eV": 2.41}, {"charges": "-1/-2", "above_valence_band_eV": 3.28, "below_conduction_band_eV": 0.32}], "formation_energy_with_fermi_level_at_valence_band_top_eV": {"+1": 1.33, "0": 0.79, "-1": 1.97, "-2": 5.25}, "formation_energy_with_fermi_level_in_mid_gap_eV": 0.17, "growth_for_these_energies": {"favours_the_defect": "most", "chemical_potentials_from_elements_at_0_K_eV": {"Co": -1.35, "Sc": -7.33}, "in_equilibrium_with": ["the phases into which the crystal would decompose, in its place", "solid CuCoO₂ from the Materials Project"]}, "unpaired_electrons": {"0": 0, "-1": 3, "-2": 2}, "capture_of_a_carrier": {"charge_before": -2, "captures": "hole", "zero_phonon_line_eV": 3.28, "relaxation_energy_eV": 0.45, "mean_phonon_energy_meV": 57, "huang_rhys_factor": 8.0, "classical_barrier_to_nonradiative_capture_eV": 4.38, "emission_peak_if_radiative_eV": 2.82, "emission_width_at_300_K_eV": 0.42}}, "ground_state": {"method": "r²SCAN", "program": "our DFT code", "energy_above_hull_meV_per_atom": 12, "magnetic_order": "none"}, "notes_on_the_results": {"notes": ["Aligned by the mean electrostatic potential, HSE06's valence-band top lies 0.71 eV below r²SCAN's, and its conduction-band bottom 0.38 eV above r²SCAN's, whose gap is 2.51 eV with the supercell's settings. Unless it is said below, a deep level stays put while those edges move, so its depth changes by that edge's shift.", "At a charge of 0, it has 6 O at 1.98 Å, where Sc had 6 O at 2.12 Å. At a charge of −1, with three unpaired electrons and 90% of the atoms' spin on one Co, it has 6 O at 2.13 Å, where Sc had 6 O at 2.12 Å. At a charge of −2, with two unpaired electrons and 90% of the atoms' spin on one Co, it has 6 O at 2.21 Å, where Sc had 6 O at 2.12 Å.", "These energies put the crystal 12 meV per atom above its competing phases of other formulas, which is within the functional's error, so it is taken as level with them, which narrows the chemical potentials' range or fixes them.", "At a charge of −2 the defect can capture a hole from the valence-band top, which frees 3.28 eV. The atoms then move, by 1.5 amu^½ Å in mass-weighted distance, and give 0.45 eV to phonons, so the emission peaks at 2.82 eV. Of that relaxation, 0.20 eV is the correction for the cell's size, mostly for the ions' polarisation beyond it. The motion and its forces are only those within the cell. By the forces that set off that motion, the phonons' mean energy is 57 meV, and so the Huang–Rhys factor is 8.0. That makes the band 0.38 eV wide at half its height in the cold, and 0.42 eV at 300 K. The two states' parabolas cross 4.4 eV up, which is the classical barrier to capture without light. Any error in HSE06's gap passes into these energies. Stiff modes rule the phonons' mean energy, so the Huang–Rhys factor is a lower bound. This isn't the light of a transition within Co's own d or f shells, which wasn't calculated. In our tests in GaN, this method's emission peaks were 0.15 to 0.9 eV too low.", "O₂ is taken as no richer than at 1000 K and 1 bar, and all else is at 0 K. With the Fermi level less than 1.62 eV below the conduction-band bottom its energy is below zero, so it would form until it had pushed the Fermi level back.", "At a charge of +1, where it isn't stable, the last carriers may be the band's own, which only so small a cell holds near the defect. The level (−1/−2) lies inside r²SCAN's own conduction band, and would leave the gap if it moved with that edge to HSE06's. An electron that might trap itself beside it wasn't sought. Only the nearest neighbours are listed, so longer bonds may be left out. HSE06 often makes so wide a gap too narrow, by a few tenths of an eV or, in the widest, by over 2 eV, so levels may lie further from one edge or both than is given, and one just inside the true gap may be missed. The edges' error also passes into the formation energies of charged states, and of those with a shallow or localised carrier."]}, "run_times": {"this_property": ["Our DFT code, r²SCAN single point (4 atoms, 196 k-points): 3 s on 4 vCPUs (AMD EPYC).", "Our DFT code, HSE06 single point with band energies, 2 runs (4 atoms, 196 k-points): 7 s (bands at 1 k-point) and 23 s (bands at 3 k-points) on 16 vCPUs (AMD EPYC).", "Our DFT code, r²SCAN single point with band energies (4 atoms, 432 k-points, bands at 4 k-points): 3 s on 4 vCPUs (AMD EPYC).", "Our DFT code, r²SCAN DFPT Γ-point phonons, permittivity and Born charges with their ground state (4 atoms, 338 k-points, further k-points of its own for the field's response): 13 s on 4 vCPUs (AMD EPYC).", "pydefect, finite-size charge corrections, 31 runs: 2 to 4 s each on 4 vCPUs, summing to 72 s.", "Its runs, timed or not, include those on the perfect crystal, and any on an element, but not those behind its hull of competing phases."]}}